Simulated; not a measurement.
{"formula": "Ca2Ag3Sn", "space_group": "Fmmm", "property": "relaxed structure and formation energy", "method": {"name": "r²SCAN", "program": "dft", "known_error": "On alloys and other crystals with few anions or none in our tests, it missed measured formation enthalpies by 0.05 eV per atom and volumes by 1.5% on average. Its competing phases and elements may have used any of our builds. Put on one zero, their energies agreed within 0.13 meV per atom in nine of ten, but about one magnetic run in fifty ended in another state."}, "notes": ["A learned potential took the relaxation's first steps, and DFT finished it. No distortion of lower symmetry was looked for, except any that an order of spins or orbitals brings, so the crystal may be unstable against one.", "The values with spin–orbit coupling rest on a further run, with no atom moved. All the others leave it out.", "The hull is built from a list of measured and predicted phases of these elements, in the same method. Most of those were relaxed by a learned potential and then loosely by DFT, which in a few left the potential's cell as it was.", "In our tests the cohesive energies of 22 transition metals missed by 0.4 eV per atom on average, and a compound carries its elements' errors in proportion.", "The states at the Fermi level are averaged over about 0.1 eV.", "A label such as Ca1 counts that element's sites, in the structure's order.", "The formation energy is relative to fcc Ca, fcc Ag and grey Sn.", "Our list of phases has no other structure of this formula, so none was compared.", "r²SCAN puts grey tin, the reference for Sn, about 0.1 eV per atom too far below white tin, the metal (against the real difference in Mehl et al., arXiv:2010.07168). So a metal's formation energy can be about 0.1 eV too high for each Sn atom, as our fit to measured intermetallics also finds, with a wide scatter. That changes its energy above the hull only where elemental Sn is a competing phase."], "values": {"formation_energy_eV_per_atom": -0.358, "energy_above_hull_meV_per_atom": 67, "cohesive_energy_eV_per_atom": 3.03, "band_gap_eV": 0.0, "states_at_fermi_level_per_eV_per_atom": 0.32, "unenhanced_sommerfeld_coefficient_mJ_per_K2_per_mol_of_atoms": 0.75, "density_g_per_cm3": 5.98, "volume_Å3_per_atom": 24.19, "magnetic_order": "none", "formation_energy_with_spin_orbit_eV_per_atom": -0.358, "band_gap_with_spin_orbit_eV": 0.0, "states_at_fermi_level_with_spin_orbit_per_eV_per_atom": 0.32, "dimensions_of_bonding": 3, "is_polar": false, "nearest_neighbours_Å": {"Ag–Ag": 2.74, "Ag–Sn": 2.76, "Ca–Ag": 3.26}, "neighbours": {"Ca1": "8 Ag (4 at 3.31 and 4 at 3.34 Å), 4 Sn at 3.32 Å and 2 Ca at 3.66 Å", "Ca2": "10 Ag (4 at 3.26, 2 at 3.30 and 4 at 3.34 Å), 2 Sn at 3.33 Å and 2 Ca at 3.55 and 3.77 Å", "Ag1": "2 Ag at 2.76 Å, 1 Sn at 2.80 Å and 6 Ca (2 at 3.30 and 4 at 3.31 Å)", "Ag2": "2 Ag at 2.74 and 2.76 Å, 1 Sn at 2.76 Å and 6 Ca (2 at 3.26 and 4 at 3.34 Å)", "Sn": "3 Ag (2 at 2.76 and 1 at 2.80 Å) and 6 Ca (4 at 3.32 and 2 at 3.33 Å)"}, "lowest_mixture_of_other_formulas": [{"formula": "Ca2Ag7", "space_group": "Cmcm", "share_of_atoms": 0.5, "formation_energy_eV_per_atom": -0.218, "structure_is_from": "the Materials Project"}, {"formula": "CaAgSn", "space_group": "P-6m2", "share_of_atoms": 0.333, "formation_energy_eV_per_atom": -0.564, "structure_is_by_analogy": true}, {"formula": "Ca2Sn", "space_group": "Pnma", "share_of_atoms": 0.167, "formation_energy_eV_per_atom": -0.766, "structure_is_from": "the Materials Project"}], "energy_above_that_mixture_meV_per_atom": 67}, "structure": {"cell": {"a": 7.316, "b": 9.516, "c": 16.675}, "sites": [["Ca", "8f", 0.25, 0.25, 0.25], ["Ca", "8g", 0.2424, 0, 0], ["Ag", "8i", 0, 0, 0.1669], ["Ag", "16m", 0, 0.2488, 0.0822], ["Sn", "8i", 0, 0, 0.335]], "relaxed_in": "r²SCAN", "before_relaxation": {"source": "a calculated one from the Alexandria database", "space_group": "Fmmm", "cell": {"a": 7.238, "b": 9.61, "c": 16.917}, "sites": [["Ca", "8f", 0.25, 0.25, 0.25], ["Ca", "8g", 0.243, 0, 0], ["Ag", "8i", 0, 0, 0.1673], ["Ag", "16m", 0, 0.2494, 0.0822], ["Sn", "8i", 0, 0, 0.3349]]}}, "notes_on_the_results": {"notes": ["No lower state came from starting with parallel spins."]}, "run_times": {"relaxation_and_ground_state": ["The learned potential PET-MAD, first guess at the structure, which DFT may not use (12 atoms): 10 s on 4 vCPUs (AMD EPYC).", "r²SCAN single point, 4 runs (12 atoms): from 14 s (32 k-points, spin-polarised) to 28 s (135 k-points, spin-polarised, light settings) on 4 vCPUs (AMD EPYC), summing to 79 s.", "r²SCAN single point (12 atoms, 320 k-points): 14 s on 16 vCPUs (AMD EPYC).", "r²SCAN relaxation, 2 runs (12 atoms, 5 steps): 16 s (189 k-points) and 23 s (320 k-points) on 16 vCPUs (AMD EPYC).", "r²SCAN single point with band energies (12 atoms, 189 k-points, bands at 137 k-points): 19 s on 16 vCPUs (AMD EPYC).", "r²SCAN single point with density of states (12 atoms, 63 k-points, 504-point k-mesh for the density of states): 10 s on 16 vCPUs (AMD EPYC).", "r²SCAN+SOC single point with density of states (12 atoms, 63 k-points, 504-point k-mesh for the density of states): 41 s on 16 vCPUs (AMD EPYC).", "Together these used 39 vCPU-minutes."]}}